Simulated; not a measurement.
{"formula": "C4H3CuI2N2", "space_group": "P2_12_12_1", "property": "orbital make-up of the electronic states", "method": {"name": "r²SCAN+rVV10, with Löwdin's projections of the states", "program": "our DFT code", "known_error": "In our tests on 61 crystals, our DFT code and VASP agreed within 0.05 eV on a centre and 1 point on a share nine times in ten, but another choice of orbitals often changes a share by 10 to 60% of itself, and typically moves a centre by 0.1 eV, or by 0.3 for an early metal's d and 0.7 for a metal's p."}, "notes": ["Our DFT code projects the states on free atoms' orbitals, made orthogonal by Löwdin's method, and our own script averages over energy, so counts and shares are approximate.", "A shell's centre is the mean energy of the middle 80% of its filled states, over all its element's atoms, and its marks are the means around their 10% and 90% points. Its count includes its share of the bonds, so a formally empty shell has one too.", "What a shell has below the lowest energy that is counted, as in the 2s bands of N, O and F, is left out, so its count can be short.", "Energies are from the valence-band top, and states are counted down to −12 eV. A shell may have gaps between its marks, so its centre is a mean and needn't be a level. Weight in a distant band can pull a mark far out, and the centre too.", "The shares of the highest filled and the lowest empty state are means over any states that are degenerate with them. Those within 0.3 eV can differ, since a flatter band nearby can outweigh that state.", "The rest of the states lies in shells that aren't named, such as most elements' outer s, or in no orbital, as between the atoms. Most metals' empty p shells aren't projected on, so their neighbours' counts and shares take in part of that weight.", "These states are calculated without spin–orbit coupling, which would split I 5p.", "The remaining notes are on the crystal's structure and ground state.", "Another structure of this formula may hold other molecules, as an isomer does, and then isn't a form of the same compound.", "r²SCAN binds monovalent Cu in halides too weakly against divalent Cu and the metal, by 0.3 to 0.5 eV for each Cu atom in our tests against measurement. So it makes the real CuCl, CuBr and CuI unstable, and halides with less Cu too stable.", "r²SCAN+rVV10 puts Cu's and Ag's filled d levels too high, so such a compound's gap is typically 0.6 to 1.1 eV too narrow, and can close."], "caution": "The crystal's structure or ground state is in some doubt; see the notes after the results.", "structure": {"cell": {"a": 4.064, "b": 10.782, "c": 17.498}, "sites": [["Cu", "4a", 0.1599, 0.2206, 0.0474], ["C", "4a", 0.0011, 0.5766, 0.315], ["C", "4a", 0.0361, 0.4713, 0.2704], ["C", "4a", 0.2189, 0.8563, 0.1395], ["C", "4a", 0.2541, 0.9599, 0.0927], ["N", "4a", 0.0728, 0.8604, 0.2068], ["N", "4a", 0.1403, 0.0704, 0.1156], ["H", "4a", 0.0854, 0.6668, 0.2956], ["H", "4a", 0.1543, 0.476, 0.2149], ["H", "4a", 0.1296, 0.045, 0.5369], ["I", "4a", 0.0949, 0.3174, 0.6043], ["I", "4a", 0.1536, 0.1402, 0.9082]], "relaxed_in": "r²SCAN+rVV10", "starting_structure": "a measured one from the Crystallography Open Database"}, "values": {"filled_shells": {"Cu 3d": {"electrons_per_atom": 9.8, "centre_eV": -1.53, "lower_mark_eV": -3.4, "upper_mark_eV": -0.5}, "C 2p": {"electrons_per_atom": 2.3, "centre_eV": -6.56, "lower_mark_eV": -9.7, "upper_mark_eV": -3.0}, "N 2p": {"electrons_per_atom": 3.2, "centre_eV": -5.64, "lower_mark_eV": -9.5, "upper_mark_eV": -2.5}, "H 1s": {"electrons_per_atom": 0.6, "centre_eV": -7.47, "lower_mark_eV": -9.6, "upper_mark_eV": -4.8}, "I 5p": {"electrons_per_atom": 5.2, "centre_eV": -3.07, "lower_mark_eV": -5.3, "upper_mark_eV": -1.2}}, "shares_within_0.3_eV_of_the_valence_band_top_percent": {"Cu 3d": 50, "I 5p": 47, "N 2p": 1, "C 2p": 1, "the rest": 2}, "shares_within_0.3_eV_of_the_conduction_band_bottom_percent": {"N 2p": 53, "C 2p": 37, "Cu 3d": 3, "I 5p": 2, "the rest": 5}, "shares_of_the_highest_filled_state_percent": {"I 5p": 52, "Cu 3d": 46, "the rest": 1}, "shares_of_the_lowest_empty_state_percent": {"N 2p": 54, "C 2p": 35, "Cu 3d": 3, "I 5p": 1, "the rest": 6}}, "ground_state": {"method": "r²SCAN+rVV10", "program": "our DFT code", "energy_above_hull_meV_per_atom": 299, "magnetic_order": "none"}, "notes_on_the_results": {"notes": ["The remaining notes are on the crystal's structure and ground state.", "Its volume ends 6% smaller than in the measured structure from which it began. The calculation leaves out thermal and zero-point expansion.", "Another structure of this formula, a measured one (COD 4313430) in space group P2_1/c, lies 15 meV per atom below the crystal."]}, "run_times": {"this_property": ["Our DFT code, r²SCAN+rVV10 single point with density of states (48 atoms, 54 k-points, 336-point k-mesh for the density of states): 5.2 min on 16 vCPUs (AMD EPYC)."]}}